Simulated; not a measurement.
{"material": "amorphous La₄₀Hf₃₃Al₂₇ oxide", "nominal_atomic_percent": {"Al": 10.13, "Hf": 12.38, "La": 15.01, "O": 62.48}, "how_its_cells_were_made": "The learned potential PET-MAD-S 1.6 cooled 6 melts of about 98 atoms (starting temperature 4200 to 4500 K) at 92 to 99 K/ps, with its pressure corrected to DFT's, to 45% of their starting temperature, and then to 300 K in a few ps. VASP, in r²SCAN+rVV10 without spin, then relaxed each glass's atoms and volume at 0 K. Springs kept the hot anions from pairing. So fast a quench leaves more disorder than a real glass has, and the composition may really crystallise or unmix.", "cell": "Number 3 of 6. One cell's values scatter about the glass's.", "atoms_in_the_cell": {"Al": 10, "Hf": 13, "La": 14, "O": 62}, "structure": {"method": "A learned potential's quench, last relaxed in r²SCAN+rVV10 by our DFT code.", "cubic_cell_side_angstrom": 11.072, "positions_angstrom": {"Al": [[8.65, 7.96, 10.16], [7.34, 5.62, 8.57], [3.5, 1.62, 6.78], [3.73, 0.99, 9.93], [7.98, 3.96, 3.91], [2.06, 3.48, 9.83], [6.18, 3.19, 10.27], [5.77, 0.57, 8.17], [9.94, 8.01, 1.87], [9.74, 8.51, 4.43]], "Hf": [[5.84, 0.7, 0.9], [4.14, 3.75, 1.43], [1.29, 0.86, 0.72], [1.16, 8.45, 10.42], [10.92, 5.6, 4.03], [1.13, 9.74, 4.01], [1.22, 3.71, 6.99], [10.65, 5.53, 9.12], [0.18, 0.6, 6.38], [2.76, 6.48, 8.36], [6.37, 9.43, 3.07], [3.5, 9.62, 1.74], [0.93, 5.55, 1.01]], "La": [[9.15, 0.23, 9.9], [6.36, 6.46, 1.27], [5.5, 8.73, 9.71], [2.07, 2.52, 3.95], [0.08, 8.38, 7.08], [8.24, 2.84, 6.88], [4.95, 4.48, 6.96], [7.49, 6.57, 4.97], [8.93, 3.51, 1.05], [7.9, 10.11, 6.49], [3.51, 6.27, 3.88], [5.7, 1.57, 4.33], [9.3, 0.45, 3.28], [3.95, 9.57, 6.04]], "O": [[5.89, 10.17, 4.9], [6.04, 4.37, 0.44], [5.47, 8.89, 1.14], [3.61, 0.77, 5.21], [6.64, 6.16, 7.07], [10.19, 10.75, 7.82], [1.52, 6.14, 2.84], [2.36, 4.28, 0.29], [10.84, 4.43, 2.41], [4.57, 2.5, 10.48], [9.53, 7.04, 3.31], [5.8, 7.51, 3.56], [7.59, 5.14, 2.71], [3.56, 0.07, 0.37], [1.73, 10.56, 2.2], [4.9, 10.88, 2.62], [2.03, 8.38, 8.52], [3.91, 3.85, 3.46], [1.05, 4.44, 5.11], [8.58, 8.08, 0.83], [1.72, 1.63, 7.12], [7.38, 10.93, 1.88], [8.04, 1.04, 5.3], [6.71, 3.81, 5.15], [6.54, 4.01, 8.77], [9.23, 4.75, 4.9], [7.57, 0.91, 8.14], [0.76, 5.86, 7.46], [10.54, 2.53, 6.56], [2.88, 4.31, 8.48], [2.07, 1.73, 10.07], [5.39, 1.94, 6.95], [4.22, 5.76, 1.74], [3.83, 0.56, 8.21], [8.4, 2.55, 3.04], [0.52, 0.74, 4.28], [8.95, 4.97, 8.27], [10.45, 1.48, 0.94], [7.36, 6.77, 9.88], [8.12, 9.19, 3.97], [0.41, 7.8, 4.77], [10.25, 5.13, 11.06], [0.47, 3.68, 9.02], [10.21, 7.63, 9.36], [3.01, 8.86, 3.69], [1.61, 10.04, 6.04], [5.73, 9.9, 7.61], [0.44, 10.31, 10.64], [2.9, 8.49, 0.22], [0.26, 7.53, 0.96], [9.05, 7.87, 6.04], [5.49, 2.27, 2.02], [1.4, 6.31, 10.06], [5.57, 0.18, 9.95], [7.38, 2.0, 10.89], [3.51, 6.52, 6.44], [7.96, 9.42, 9.5], [10.21, 10.07, 5.3], [4.52, 6.76, 9.13], [10.49, 9.37, 2.85], [2.42, 2.22, 1.76], [3.13, 3.29, 6.13]]}}, "density": {"method": "The volume that VASP's r²SCAN+rVV10 gave after the learned potential's quench.", "known_error": "It was 4% from the measured density (root mean square) in 45 oxide glasses and dense films.", "g_per_cm3": 6.76}, "thermal_conductivity": {"method": "Calculated by the harmonic theory of Allen and Feldman, in r²SCAN+rVV10 without spin, by our plane-wave PAW DFT code. That relaxed the cell's atoms again at its volume, to 0.003 eV/Å, and found its force constants by perturbation theory, at 500 eV and Γ. They were interpolated to 4×4×4 wavevectors, with the long-ranged forces of the Born charges. A mode's diffusivity sums its couplings to the others by the heat flux, and we gave that sum's delta function a Gaussian's standard deviation of 1.1 meV, which is four spacings of the lower half of the modes. The modes have Bose–Einstein statistics, and the structure is frozen at every temperature. Anharmonicity, the long free paths of sound waves, any electrons' heat and a film's interfaces are left out.", "known_error": "It usually reads low, and it failed its check on films. For about 55 bulk oxide glasses at room temperature, it gave a median 0.8 of the measured value, and 0.65 to 1.1 for eight in ten. About a quarter of those were measured as diffusivities, which we multiplied by our own heat capacities. For 19 oxide and nitride films the median was 0.8 too, but that range was 0.5 to 1.6, and it predicted the changes between one laboratory's films no better than assuming none. In–Zn and In–Ga–Zn oxides read 0.45 to 0.75, and no oxide of Hf or Zr could be checked. Other temperatures are nearly unchecked, and the cold values can be much lower still, as Si₃N₄'s was at 100 K.", "at_300_k_w_per_m_k": 0.744, "along_x_y_and_z_at_300_k_w_per_m_k": [0.739, 0.728, 0.766], "by_temperature_w_per_m_k": {"100 K": 0.364, "150 K": 0.505, "200 K": 0.612, "250 K": 0.689, "300 K": 0.744, "400 K": 0.813, "500 K": 0.852, "600 K": 0.875}}, "dielectric_response": {"method": "Perturbation theory in r²SCAN+rVV10 by our DFT code, on a shifted 2×2×2 mesh, with the ions' part from the harmonic modes at Γ. One soft mode can dominate that part in a cell.", "known_error": "These weren't themselves checked against measurements. In 356 oxide cells both constants were a median 2% above those of a method in VASP, whose static constant erred by about 25% against measured oxides. That one was 1.6 to 1.8 times too high for five of nine films with much La or Zr, and only 0.4 to 0.6 of the four highest measured constants, those of Nb₂O₅, SrTa₂O₆, LaLuO₃ and a bismuth borate.", "electronic_dielectric_constant": 3.92, "static_dielectric_constant": 19.5, "mean_born_charges_e": {"Al": 2.78, "Hf": 4.68, "La": 4.14, "O": -2.36}}, "run_times": ["r²SCAN+rVV10 relaxation, perturbation theory with a field and Allen–Feldman sums in our DFT code (99 atoms): 675 s on 16 vCPUs (AMD EPYC)."]}